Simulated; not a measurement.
{"formula": "FrHBrCl", "space_group": "Pm", "property": "relaxed structure and formation energy", "method": {"name": "r²SCAN+rVV10", "program": "dft", "known_error": "On compounds with a large volume per atom in our tests, it missed measured formation enthalpies by 0.06 eV per atom and volumes by 1.7% on average."}, "notes": ["A learned potential took the relaxation's first steps, and DFT finished it. No distortion of lower symmetry was looked for, except any that an order of spins or orbitals brings, so the crystal may be unstable against one.", "The values with spin–orbit coupling rest on a further run, with no atom moved. All the others leave it out.", "The hull is built from a list of measured and predicted phases of these elements, in the same method. Most of those were relaxed by a learned potential and then loosely by DFT, which in a few left the potential's cell as it was.", "The formation energy leaves out zero-point energy, which matters with so much hydrogen.", "Our list of phases has no other structure of this formula, so none was compared.", "Nearly all the compounds of Fr from which the hull is built are copies of like elements' compounds, so a missing competing phase is likelier than usual.", "Francium has no stable isotope, so this crystal is radioactive.", "The gap of a halide in r²SCAN+rVV10 is typically 25 to 35% too narrow, by our tests.", "With spin–orbit coupling a gap in r²SCAN+rVV10 is usually too narrow, so it needn't be nearer the real one than the gap without."], "values": {"formation_energy_eV_per_atom": -1.293, "energy_above_hull_meV_per_atom": 28, "band_gap_eV": 4.87, "gap_is_direct": false, "least_direct_gap_eV": 4.89, "density_g_per_cm3": 3.81, "volume_Å3_per_atom": 37.01, "magnetic_order": "none", "formation_energy_with_spin_orbit_eV_per_atom": -1.291, "band_gap_with_spin_orbit_eV": 4.67, "least_direct_gap_with_spin_orbit_eV": 4.67, "dimensions_of_bonding": 3, "is_polar": true, "nearest_neighbours_Å": {"H–Cl": 1.42, "H–Br": 1.9, "Fr–Cl": 3.66}, "neighbours": {"Fr": "4 Cl (2 at 3.66 and 2 at 3.74 Å) and 4 Br (2 at 3.68 and 2 at 3.73 Å) [distorted FrCl₄Br₄ cube]", "H": "1 Cl at 1.42 Å and 1 Br at 1.90 Å", "Br": "1 H at 1.90 Å and 4 Fr (2 at 3.68 and 2 at 3.73 Å)", "Cl": "1 H at 1.42 Å and 4 Fr (2 at 3.66 and 2 at 3.74 Å)"}, "lowest_mixture_of_other_formulas": [{"formula": "FrH2Cl3", "space_group": "C2/c", "share_of_atoms": 0.5, "formation_energy_eV_per_atom": -1.226, "structure_is_by_analogy": true}, {"formula": "FrBr", "space_group": "Pm-3m", "share_of_atoms": 0.333, "formation_energy_eV_per_atom": -1.992, "structure_is_by_analogy": true}, {"formula": "HBr", "space_group": "Cmc2_1", "share_of_atoms": 0.167, "formation_energy_eV_per_atom": -0.264, "structure_is_from": "the Materials Project"}], "energy_above_that_mixture_meV_per_atom": 28}, "structure": {"cell": {"a": 5.609, "b": 4.811, "c": 5.618, "beta": 102.45}, "sites": [["Fr", "1a", 0, 0, 0], ["H", "1b", 0.2409, 0.5, 0.6788], ["Br", "1b", 0.4973, 0.5, 0.9606], ["Cl", "1b", 0.0226, 0.5, 0.496]], "relaxed_in": "r²SCAN+rVV10", "before_relaxation": {"source": "a guess, made by putting other elements into another crystal's structure, with its cell estimated from like compounds, by learned potentials and a fit to DFT's volumes", "space_group": "Pm", "cell": {"a": 5.532, "b": 4.824, "c": 5.93, "beta": 101.77}, "sites": [["Fr", "1a", 0, 0, 0], ["H", "1b", 0.2492, 0.5, 0.665], ["Br", "1b", 0.4971, 0.5, 0.9555], ["Cl", "1b", 0.039, 0.5, 0.4827]]}}, "notes_on_the_results": {"notes": ["The formation energy is relative to bcc Fr (a calculated form, as the solid has never been made), H₂ molecules, solid Br₂ and Cl₂ molecules.", "The relaxed crystal is itself among the listed phases, one built by analogy with a form of CsHBrCl.", "No moments survive from a start with parallel spins.", "The band gap is indirect, from a point near k = (0.52, 0.5, −0.46) to Γ. The least direct gap lies at Γ. Here k is in the reciprocal axes of the conventional cell."]}, "run_times": {"relaxation_and_ground_state": ["The learned potential PET-MAD, first guess at the structure, which DFT may not use (4 atoms): 14 s on 4 vCPUs (AMD EPYC).", "r²SCAN+rVV10 single point, 2 runs (4 atoms): 16 s (36 k-points) and 39 s (60 k-points, spin-polarised) on 4 vCPUs (Intel Xeon).", "r²SCAN+rVV10 relaxation (4 atoms, 60 k-points, 12 steps): 2.1 min on 4 vCPUs (Intel Xeon).", "r²SCAN+rVV10 relaxation (4 atoms, 280 k-points, 2 steps): 16 s on 16 vCPUs (Intel Xeon).", "r²SCAN+rVV10 single point with band energies, 4 runs (4 atoms, 64 k-points): from 20 s (bands at 27 k-points) to 38 s (bands at 136 k-points) on 4 vCPUs (Intel Xeon), summing to 99 s.", "r²SCAN+rVV10+SOC single point with band energies (4 atoms, 36 k-points, bands at 14 k-points): 43 s on 4 vCPUs (Intel Xeon).", "r²SCAN+rVV10+SOC single point with band energies (4 atoms, 36 k-points, with a search for the band edges over many further k-points): 57 s on 16 vCPUs (Intel Xeon).", "Together these used 42 vCPU-minutes."]}}